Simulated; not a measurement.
{"formula": "Ca3Al2P4", "space_group": "C2/c", "property": "barrier to an ion's migration", "of": {"ion": "Ca", "charge": 2, "mechanism": "vacancy", "path": "the easiest"}, "method": {"name": "r²SCAN in a supercell, on paths from nudged elastic bands in the learned potential PET-MAD", "program": "The DFT code, with UPET 0.3.1 and ASE 3.30 for the paths", "known_error": "For doubly charged ions in crystals without moments we have compared only four barriers with measurements, which plain r²SCAN missed by 0.1 to 0.3 eV, three of them too low."}, "notes": ["The barrier is the least energy, above the lowest form of one isolated vacancy, at which the hops that were found join into an endless path. The energy to make the vacancy, its binding to other defects, and zero-point motion are left out.", "The supercell has 72 atoms and repeats every 11.8 Å, with the crystal's lattice held. The vacancy is made by removing Ca²⁺, against a uniform background charge, so no polaron goes with it.", "The potential's own figures, the neighbours at the saddle and the size corrections come from structures that the learned potential PET-MAD relaxed and DFT didn't. The potential was trained on r²SCAN, and has no notion of charge.", "Each energy has its own size correction, for the strain between the defect and its periodic copies, which the potential finds in a cell of 288 atoms. By a sum over point charges, the charge's interaction with its copies makes the barrier too high by about 0.5 eV divided by the static permittivity, which wasn't calculated.", "An element's sites are numbered in the order in which the structure lists them.", "The search follows a limited number of forms and hops, and can miss a lower path.", "Fixed settings of the search for hops, unless a run says otherwise: BFGS relaxes the defect's forms to 0.015 eV/Å or for 150 steps, whichever comes first. Each hop is first relaxed halfway along, in up to 5 of the roomiest ways past the atoms in between. Only hops that may bear on a barrier, and a few more, get a band, by one of those ways. Another way gets one only if its middle lies below that band's top, so a lower way can be missed. A band starts with 5 to 9 images between its ends, and has springs of 1 eV/Å² and the improved tangent. FIRE moves it to 0.3 eV/Å or for 25 steps, and then, with its top image climbing and looser limits for the others, to 0.04 eV/Å or for 80 steps. A band that passes a resting place is split there. A top image that hasn't settled is then moved on its own, by BFGS. A hop is given up if its ends relax to other places, if over 0.12 eV/Å is left on its top image, or if an atom jumps over 2.2 Å between images. In a larger cell BFGS relaxes each form and saddle to 0.01 eV/Å or for 110 steps, with a saddle kept from moving along its unstable mode, or along its band if none is found. It counts as lost there if its fastest atom's distance to one of its 4 nearest neighbours changes by over 0.3 Å. Any band still running 120 minutes into the search is stopped, and so is any relaxation at 180 minutes.", "Fixed settings of the denser bands in PET-MAD: up to 12 hops that still have no saddle, and may decide the easiest path or the barrier that was asked for, get such bands from two starts, and keep the lower. Those have 7 to 35 images between their ends, whatever number the run has set, and springs of 5 eV/Å². FIRE moves them whole for up to 250 steps, and only then do their top images climb, by BFGS. They are given up 220 minutes into the search, and in this potential the search's other two limits on time are 180 minutes longer than usual.", "Fixed settings of DFT's correction of a hop: it takes up to 10 quasi-Newton steps, which start from the potential's force constants and move no atom over 0.2 Å. They end once the next is predicted to change the energy by under 0.02 eV, or 0.06 after the last that is allowed, and that change is added. A saddle whose first forces reach 0.15 eV/Å (rms) is also tested by a step off it, if any step is left.", "The remaining notes are on the crystal's structure and ground state.", "The gap in r²SCAN is typically 20 to 30% too narrow, by our tests."], "values": {"barrier_eV": 0.96, "path_crosses_the_crystal": "along c", "hops_calculated_in_DFT": [{"between": "Ca2 and Ca2", "length_Å": 4.17, "direction": "along [102]", "saddle_above_the_lowest_form_eV": 0.78}, {"between": "Ca2 and Ca1", "length_Å": 3.57, "direction": "along ⟨1 2 −2⟩", "saddle_above_the_lowest_form_eV": 0.96}], "energy_above_the_lowest_form_eV": {"Ca2": 0.0, "Ca1": 0.11}, "neighbours_of_the_moving_ion": {"at_the_limiting_saddle": "3 P at 2.62 to 2.74 Å and 4 Al at 3.54 to 4.07 Å", "nearest_other_atom_there": "Ca at 3.66 Å", "nearest_P_there_had_they_not_moved": "2.35 to 2.55 Å", "nearest_P_when_it_is_on_its_lattice_site": "6 at 2.84 to 3.04 Å"}, "size_correction_in_the_barrier_eV": 0.01, "by_the_learned_potential_alone": {"barrier_eV": 0.91, "energies_along_the_limiting_hop_without_size_correction_eV": [0.0, 0.27, 0.71, 0.9, 0.65, 0.23, 0.02], "limiting_hop_bows_by_Å": 0.2}}, "structure": {"cell": {"a": 12.631, "b": 9.821, "c": 6.46, "beta": 90.39}, "sites": [["Ca", "4e", 0, 0.0986, 0.25], ["Ca", "8f", 0.1206, 0.3708, 0.972], ["Al", "8f", 0.2037, 0.124, 0.5892], ["P", "8f", 0.1136, 0.3281, 0.4765], ["P", "8f", 0.1558, 0.0859, 0.9359]], "relaxed_in": "r²SCAN", "starting_structure": "a calculated one from the Materials Project"}, "ground_state": {"method": "r²SCAN", "program": "dft", "energy_above_hull_meV_per_atom": 0, "magnetic_order": "none"}, "notes_on_the_results": {"notes": ["As the potential relaxes it, without DFT, the vacancy is lowest at Ca2. It is 0.05 eV higher at Ca1.", "For the lowest vacancy, the limiting saddle, the other form and the other saddle, DFT's energy is that of a structure which the potential relaxed and DFT didn't, since DFT's forces on it were already small.", "On the potential's vacancy and saddle, r²SCAN found forces of 0.05 eV/Å (rms), for which the change from relaxing, under 0.02 eV, was only estimated.", "Of 12 candidate hops, the potential has a finished band for 9. With no correction for the cell's size, it has the limiting hop's top at 0.90 eV. The lowest hops that this calculation left to the potential are one from Ca2 to Ca2, of 4.11 Å along ⟨012⟩, with its top at 1.22 eV; one from Ca1 to Ca1, of 3.77 Å in the bc plane, at 1.35 eV; one from Ca2 to Ca2, of 3.98 Å, at 1.72 eV. Those with no finished band include one from Ca2 to Ca1, of 5.58 Å, whose roughly relaxed middle lies at 3.03 eV.", "By the potential alone, on structures that it relaxed and with its size corrections, joining hops into one network in the bc plane takes 0.39 eV more than its own easiest path.", "Joining hops into one network in all three directions takes 1.77 eV, by a calculation that rests partly on structures which only the potential relaxed.", "In the supercell the potential has 0.90 eV for the saddle that limits its own easiest path, and on the same structures, with no atom moved, a second potential, PET-OMat, has 0.90 eV."]}, "run_times": {"this_property": ["The learned potential PET-MAD, relaxations and nudged elastic bands for a vacancy's hops, then single points of the smaller cell in PET-OMat (71 atoms, at least 9 paths, minima and saddles relaxed again with 287 atoms): 5.3 min on 16 vCPUs (AMD EPYC).", "The learned potential PET-MAD, finite-difference Hessian to precondition DFT's steps, 4 runs (71 atoms): 44 to 69 s each on 4 vCPUs (AMD EPYC), summing to 3.6 min.", "r²SCAN single point, 4 runs (71 atoms, 1 k-point, charged cell): 38 to 43 s each on 4 vCPUs (Intel Xeon), summing to 2.7 min.", "Together these used 1.8 vCPU-hours."]}}